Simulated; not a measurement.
{"formula": "Cr6RhIr5", "space_group": "Immm", "property": "altermagnetism and spin splitting", "method": {"name": "r²SCAN", "program": "dft", "known_error": "Its classing of a given order agreed with a second analysis for all 137 antiferromagnets in our tests, so it is as sure as the calculated order and structure."}, "notes": ["The values leave out spin–orbit coupling.", "The remaining notes are on the crystal's structure and ground state.", "r²SCAN puts the magnetic metals Cr, Fe and Co too low in energy beside many of their compounds, so one that has been made can seem unstable, most of all where that element is among its competing phases.", "r²SCAN can give a metal moments that are too large, or that the real one lacks, and can choose the wrong order.", "r²SCAN's large moments on Cr made several metals' volumes over 5% too large in our tests."], "structure": {"cell": {"a": 3.84, "b": 7.381, "c": 11.526}, "sites": [["Cr", "4g", 0, 0.2497, 0], ["Cr", "8l", 0, 0.2501, 0.3332], ["Rh", "2b", 0, 0.5, 0.5], ["Ir", "2c", 0.5, 0.5, 0], ["Ir", "4i", 0, 0, 0.1664], ["Ir", "4j", 0.5, 0, 0.3327]], "relaxed_in": "r²SCAN", "starting_structure": "a calculated one from the Alexandria database"}, "values": {"is_altermagnet": false, "largest_spin_moment_within_a_sphere_μB": 2.69}, "ground_state": {"method": "r²SCAN", "program": "dft", "energy_above_hull_meV_per_atom": 9, "magnetic_order": "antiferromagnetic"}, "notes_on_the_results": {"notes": ["In the calculated order, spins are opposed in all of the Cr2–Cr2 pairs at 2.71 Å and in all of the Cr1–Cr2 pairs at 2.72 Å. An element's sites are numbered as they come in the structure. The real crystal's pattern can be another.", "It isn't an altermagnet, since a translation takes one spin's atoms to the other's, which makes the two spins' bands the same at every k-point. None of the orders that were searched is one."]}}